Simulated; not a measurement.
{"formula": "GaN", "space_group": "F-43m", "property": "the optical frequencies, with the atoms that move in each", "method": {"name": "lattice dynamics at Γ, starting from the crystal as relaxed in optB88-vdW", "program": "VASP 6.6.1", "run_in": "optB88-vdW", "as_run": ["VASP calculated the vibrations at Γ from displacements in optB88-vdW, for the relaxed crystal."], "in_general": "The harmonic frequencies at the zone centre of the primitive cell are calculated in the ground state's own method and magnetic order, for a metal or an insulator. They leave out the longitudinal shift, anharmonicity and the rest of the zone, so they can't show that a crystal is stable. Against 15 or more crystals' measurements, r²SCAN's and HSE06's highest frequency was typically 2 or 3% off, more if soft. Our DFT code gives the force constants, or VASP the forces on displaced atoms, from which our own scripts take them. The scripts impose the crystal's symmetry and the acoustic sum rule, and find the modes."}, "notes": ["VASP calculated the vibrations at Γ from displacements in optB88-vdW, for the relaxed crystal."], "structure": {"cell": {"a": 4.543}, "sites": [["Ga", "4a", 0, 0, 0], ["N", "4c", 0.25, 0.25, 0.25]], "relaxed_in": "optB88-vdW", "starting_structure": "a calculated one from the Open Quantum Materials Database"}, "values": {"lowest_optical_vibration_at_Γ_in_cm⁻¹": 523, "highest_vibration_at_Γ_without_the_longitudinal_shift_in_cm⁻¹": 523}, "notes_on_the_results": {"notes": ["Optical vibrations at Γ in cm⁻¹: 523 (×3). Its kinetic energy is 83% N and 17% Ga. In a polar crystal these are the transverse frequencies.", "Each element's frequency in cm⁻¹, if one of its atoms moved in every primitive cell, all in step, with the other atoms held, as a root mean square over sites and directions: Ga 214 and N 477. That leaves out the forces between an atom and its own copies, the nearest 3.2 Å away, so an atom that moved alone could be far faster. The root mean square of all the frequencies at Γ, with the three acoustic ones as zero, is 370 cm⁻¹."]}, "run_times": {"this_calculation": ["VASP, optB88-vdW forces in one displaced cell for Γ phonons, 2 runs (2 atoms, 9×9×9 k-mesh): 15 to 17 s each on 16 vCPUs (AMD EPYC)."]}}